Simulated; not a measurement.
{"formula": "Y2MgSe4", "space_group": "Fd-3m", "property": "band gap", "method": {"name": "HSE06, without phonons or spin–orbit coupling, but for the values that name the coupling", "program": "dft", "known_error": "In our tests on 150 semiconductors to which it gave 1 to 4 eV, HSE06 missed the measured gap by 0.3 eV on average, and was up to about 1 eV too narrow in ionic ones."}, "notes": ["The change that spin–orbit coupling makes to the gap is from HSE06 made self-consistent with it.", "In our tests on 16 gaps under 4 eV, HSE06 with the coupling was 0.2 eV narrower than measured on average, and it can be 1 eV narrower in an ionic crystal."], "values": {"band_gap_eV": 2.17, "gap_type": "direct", "valence_top_at": "Γ", "conduction_bottom_at": "Γ", "least_direct_gap_eV": 2.17, "band_gap_with_spin_orbit_eV": 2.02, "least_direct_gap_with_spin_orbit_eV": 2.02}, "structure": {"origin_choice": 2, "cell": {"a": 11.588}, "sites": [["Y", "16c", 0, 0, 0], ["Mg", "8b", 0.375, 0.375, 0.375], ["Se", "32e", 0.2459, 0.2459, 0.2459]], "relaxed_in": "r²SCAN+rVV10", "starting_structure": "a calculated one from the Materials Project"}, "ground_state": {"method": "r²SCAN+rVV10", "program": "dft", "energy_above_hull_meV_per_atom": 7, "band_gap_eV": 1.77, "magnetic_order": "none"}, "run_times": {"this_property": ["HSE06 single point (14 atoms, 3×3×3 k-mesh): 27 s on 16 vCPUs (Intel Xeon).", "r²SCAN+SOC single point with band energies (14 atoms, 16 k-points, with a search for the band edges): 97 s on 16 vCPUs (AMD EPYC).", "HSE06+SOC single point (14 atoms, 3×3×3 k-mesh): 1.7 min on 32 vCPUs (AMD EPYC).", "r²SCAN single point, 2 runs (14 atoms): 5 s (3×3×3 k-mesh) and 7 s (5×5×5 k-mesh) on 4 vCPUs (AMD EPYC).", "r²SCAN single point with band energies, 2 runs (14 atoms, 3×3×3 k-mesh): 5 s (bands at 2 k-points) and 9 s (bands at 22 k-points) on 4 vCPUs (AMD EPYC).", "Together these used 88 vCPU-minutes."]}}